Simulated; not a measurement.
{"material": "ZnO with S on 2.08% of the anion sites, stress-free", "series": ["ZnO with n S on anion sites, in a cell of 48 formula units, stress-free: the number n changes"], "method": "Plane-wave PAW DFT in our DFT code, with static nuclei, in a neutral periodic cell of 48 formula units, Zn48O47S. Structures were searched with the learned potential PET-MAD, which also proposed the steps, and relaxed on r²SCAN+rVV10's forces at the k-point (¼, ¼, ¼). Values in r²SCAN, PBEsol and LDA are each relaxed again in that functional, on its own lattice, and HSE06's are single points on the r²SCAN+rVV10 structures. Energies, gaps and charges are taken on four k-points that include Γ, after a search for lower electronic states, which also tries spin in the main method, and in the others if the gap is narrow. A gap is between the last filled and the first empty level there, a defect's included. The smooth cutoff is centred at 570 eV, or 510 eV in HSE06. The cell's size and c/a are free, and it keeps its hexagonal shape. Coordinations are Hoppe's effective ones, with their weighted bond lengths. The dopants' and vacancies' sites aren't searched again in the reversed state, so it can differ in energy. Uniform reversal is a climbing elastic band on which the columns of atoms along c are held in step. The atoms are otherwise free. A barrier is its top over the starting state. That top wasn't tested for a second unstable direction, so a lower way may lie beside it. The polarisation is half the charge that a reversal moves along c, by Berry phases. Those phases, and the images' and the reversed state's energies, are at (¼, ¼, ¼). The steepest slope is the field along c at which the band's own path would run downhill throughout. Nothing is relaxed in a field, so it only estimates the intrinsic coercive field. Real films switch by nuclei and moving walls, at lower fields. The free path holds no atoms, and its barrier depends on the cell's size. It was searched with PET-MAD, on which its way between the saddles rests. The other methods have only the saddle that is highest in the main one.", "known_errors": ["The checks against measurements give mean differences, for r²SCAN+rVV10 unless another method is named. Our marks were set beforehand. A value's is in brackets, and changes between compositions or stresses have to be within 50% of their size, with 80% going the right way.", "The polarisation, against the remanent one of AlScN, AlBN, AlYN, AlGdN, GaScN and ZnMgO films: 7% off on 15 values (mark 10%); the changes are 37% off; 6 of 6 go the right way. This met our marks.", "The steepest slope of a uniform reversal's energy against its polarisation, in stress-free cells, against alloy films' coercive fields: 4.0 times as large on 9 values (mark 50%). This missed our marks. In clamped AlScN it's 6 times. Films switch by nuclei and moving walls.", "That slope's relative changes, against those of coercive fields: the changes are 39% off; 12 of 14 go the right way. This met our marks.", "Barriers have no measured values. Other dopants weren't checked, nor the effects of vacancies.", "VASP's r²SCAN+rVV10 differs by 1% on 6 barriers (of 228 meV per formula unit on average).", "In undoped crystals, on 24 barriers (of 409 meV per formula unit on average), the differences from the RPA are 3% for r²SCAN+rVV10, 4% for r²SCAN, 8% for PBEsol, 4% for LDA and 2% for HSE06.", "The free path is searched twice, the second time harder, and the lower sound one is kept. ", "Our DFT code warns that the Berry phases' mesh is coarse, but 2×2×4 k-points changed 7 polarisations by 0.2% at most.", "Another quasi-random arrangement of the dopants changed 12 uniform barriers by 4% on average, and 19 meV per formula unit at most."], "starting_state": {"r²SCAN+rVV10": {"a_A": 3.236, "c_A": 5.217, "c_over_a": 1.612, "mean_u": 0.3793, "least_and_most_buckling_of_a_column_A": [0.48, 0.64], "volume_per_cation_site_A3": 23.66, "by_element": {"Zn": {"coordination": 4.0, "bond_A": 1.971, "bader_charge_e": 1.28}, "O": {"coordination": 4.0, "bond_A": 1.969, "bader_charge_e": -1.29}, "S": {"coordination": 4.0, "bond_A": 2.242, "bader_charge_e": -1.0}}}, "gap_eV": {"r²SCAN+rVV10": 1.2, "HSE06": 2.46}}, "uniform_reversal": {"by the layered hexagonal structure": {"motion": "Each buckled layer flattens, and buckles the other way.", "barrier_meV_per_formula_unit": {"r²SCAN+rVV10": 116.3, "r²SCAN": 126.8, "PBEsol": 128.0, "LDA": 131.6, "HSE06": 138.7}, "polarisation_uC_per_cm2": {"r²SCAN+rVV10": 84.9, "r²SCAN": 84.4, "PBEsol": 85.1, "LDA": 87.7}, "steepest_slope_as_a_field_there_and_back_MV_per_cm": {"r²SCAN+rVV10": [18.6, 18.7], "r²SCAN": [19.8, 19.9], "PBEsol": [19.7, 19.7], "LDA": [20.7, 20.8]}, "reversed_state's_energy_meV_per_formula_unit": {"r²SCAN+rVV10": 0.0, "r²SCAN": 0.0, "PBEsol": 0.0, "LDA": 0.0}, "r²SCAN+rVV10": {"anions'_mean_travel_against_the_cations_A": 1.258, "effective_charge_of_an_anion_over_that_travel_e": -1.99, "images": {"charge_switched_uC_per_cm2": [0.0, 6.4, 14.5, 24.6, 38.4, 57.2, 84.5, 111.0, 130.8, 145.3, 155.3, 163.4, 169.9], "energy_meV_per_formula_unit": [0.0, 7.5, 27.4, 54.7, 84.6, 108.0, 116.8, 109.3, 85.9, 55.1, 27.7, 7.7, 0.0], "largest_force_left_eV_per_A": 0.03}}, "top": {"r²SCAN+rVV10": {"a_A": 3.422, "c_A": 4.48, "c_over_a": 1.309, "mean_u": 0.4994, "least_and_most_buckling_of_a_column_A": [0.0, 0.0], "volume_per_cation_site_A3": 22.72, "by_element": {"Zn": {"coordination": 4.3, "bond_A": 2.024, "bader_charge_e": 1.3}, "O": {"coordination": 4.3, "bond_A": 2.022, "bader_charge_e": -1.31}, "S": {"coordination": 4.8, "bond_A": 2.274, "bader_charge_e": -1.01}}}, "gap_eV": {"r²SCAN+rVV10": 1.28, "HSE06": 2.43}}}}, "lowest_free_path_found": {"search": "PET-MAD relaxed 10 paths, towards 1 reversed state. The one that was kept, by its r²SCAN+rVV10 top, began as the route by the layered hexagonal structure, taken by single columns. It has 20 high summits in PET-MAD, of which r²SCAN+rVV10 refined 2.", "barrier_meV_per_formula_unit": {"r²SCAN+rVV10": 63.7, "r²SCAN": 58.1, "PBEsol": 56.0, "LDA": 63.6, "HSE06": 50.9}, "r²SCAN+rVV10": {"barrier_eV_per_cell": 3.06, "barrier_over_the_lowest_uniform_one": 0.55, "columns_at_the_top": {"under a fifth of the way": 10, "on their way": 1, "over four fifths of the way": 13}}, "top": {"r²SCAN+rVV10": {"a_A": 3.259, "c_A": 5.26, "c_over_a": 1.614, "mean_u": 0.5162, "least_and_most_buckling_of_a_column_A": [-0.66, 0.66], "volume_per_cation_site_A3": 24.19, "by_element": {"Zn": {"coordination": 3.9, "bond_A": 1.967, "bader_charge_e": 1.28}, "O": {"coordination": 3.9, "bond_A": 1.965, "bader_charge_e": -1.29}, "S": {"coordination": 4.0, "bond_A": 2.243, "bader_charge_e": -0.99}}}, "gap_eV": {"r²SCAN+rVV10": 1.21, "HSE06": 2.51}}}, "changes": {"from": "ZnO, stress-free", "the barrier to uniform reversal by the layered hexagonal structure, in meV per formula unit": {"r²SCAN+rVV10": 8.7, "r²SCAN": 8.0, "PBEsol": 6.3, "LDA": 7.2, "HSE06": 7.5, "methods_agree_on_the_sign": "yes"}, "the barrier on the lowest free path found, in meV per formula unit": {"r²SCAN+rVV10": -3.2, "r²SCAN": -3.8, "PBEsol": -3.8, "LDA": -3.6, "HSE06": -4.8, "methods_agree_on_the_sign": "yes"}, "the polarisation that reverses by the layered hexagonal structure, in μC/cm²": {"r²SCAN+rVV10": -0.5, "r²SCAN": -0.5, "PBEsol": -0.5, "LDA": -0.6, "methods_agree_on_the_sign": "yes"}}, "r²SCAN+rVV10_structure_at_the_top_by_the_layered_hexagonal_structure": {"cell_A": [[10.265, 0.0, 0.0], [0.0, 11.853, 0.0], [0.0, 0.0, 8.961]], "fractional_positions": {"Zn": "0.0000 0.0006 0.9690; 0.1662 0.2505 0.9665; 0.0000 0.1658 0.2200; 0.1682 0.4165 0.2199; 0.0000 0.0006 0.4710; 0.1661 0.2506 0.4735; 0.0000 0.1669 0.7200; 0.1660 0.4174 0.7200; 0.0000 0.4985 0.9715; 0.1650 0.7495 0.9691; 0.0000 0.6636 0.2200; 0.1629 0.9137 0.2200; 0.0000 0.4985 0.4685; 0.1650 0.7495 0.4709; 0.0000 0.6648 0.7200; 0.1648 0.9155 0.7200; 0.3324 0.9977 0.9665; 0.5001 0.2504 0.9538; 0.3136 0.1553 0.2203; 0.5000 0.4393 0.2201; 0.3324 0.9976 0.4735; 0.5000 0.2504 0.4859; 0.3297 0.1639 0.7199; 0.5000 0.4218 0.7198; 0.3320 0.5022 0.9666; 0.5000 0.7503 0.9703; 0.3318 0.6716 0.2200; 0.5000 0.9177 0.2199; 0.3320 0.5022 0.4733; 0.5000 0.7503 0.4697; 0.3325 0.6689 0.7200; 0.5000 0.9153 0.7201; 0.6677 0.9977 0.9665; 0.8339 0.2505 0.9665; 0.6865 0.1553 0.2201; 0.8318 0.4166 0.2199; 0.6677 0.9976 0.4734; 0.8339 0.2506 0.4734; 0.6704 0.1638 0.7198; 0.8340 0.4174 0.7200; 0.6679 0.5022 0.9666; 0.8350 0.7495 0.9690; 0.6681 0.6715 0.2200; 0.8371 0.9136 0.2200; 0.6680 0.5022 0.4733; 0.8350 0.7495 0.4709; 0.6675 0.6689 0.7200; 0.8352 0.9154 0.7200", "O": "0.0000 0.0003 0.2197; 0.1626 0.2501 0.2197; 0.0000 0.1666 0.4702; 0.1673 0.4167 0.4669; 0.0000 0.0006 0.7197; 0.1643 0.2523 0.7197; 0.0000 0.1666 0.9692; 0.1673 0.4167 0.9725; 0.0000 0.4982 0.2197; 0.1638 0.7491 0.2197; 0.0000 0.6648 0.4702; 0.1650 0.9156 0.4701; 0.0000 0.4991 0.7197; 0.1650 0.7496 0.7197; 0.0000 0.6648 0.9692; 0.1650 0.9157 0.9693; 0.3293 0.9944 0.2197; 0.3294 0.1637 0.4813; 0.5000 0.4219 0.4813; 0.3331 0.9953 0.7198; 0.5000 0.2505 0.7196; 0.3295 0.1638 0.9582; 0.5000 0.4219 0.9580; 0.3303 0.5064 0.2197; 0.5000 0.7508 0.2197; 0.3328 0.6688 0.4700; 0.5000 0.9168 0.4669; 0.3293 0.5028 0.7197; 0.5000 0.7497 0.7197; 0.3328 0.6688 0.9694; 0.5000 0.9168 0.9725; 0.6708 0.9944 0.2196; 0.8374 0.2501 0.2197; 0.6705 0.1638 0.4812; 0.8327 0.4167 0.4669; 0.6670 0.9953 0.7197; 0.8358 0.2523 0.7197; 0.6705 0.1638 0.9581; 0.8327 0.4167 0.9725; 0.6697 0.5063 0.2197; 0.8363 0.7490 0.2197; 0.6672 0.6688 0.4700; 0.8350 0.9156 0.4701; 0.6707 0.5028 0.7197; 0.8351 0.7495 0.7197; 0.6672 0.6688 0.9694; 0.8350 0.9156 0.9693", "S": "0.5001 0.2512 0.2197"}}, "run_times": ["one route's r²SCAN+rVV10 relaxations and elastic bands in our DFT code, with starts and steps from PET-MAD (96 atoms): 692 s on 8 vCPUs (AMD EPYC 9755).", "a search for paths with PET-MAD, and its r²SCAN+rVV10 saddles in our DFT code, 2 runs (96 atoms): 1,358 to 3,237 s each on 16 vCPUs (Intel Xeon 6975P-C).", "r²SCAN+rVV10 single points in our DFT code, with a search for lower electronic states and Bader charges (96 atoms): 626 s on 8 vCPUs (AMD EPYC 9755).", "the phases, bands and saddle relaxed again in r²SCAN, in our DFT code, with steps from PET-MAD (96 atoms): 551 s on 8 vCPUs (AMD EPYC 9755).", "r²SCAN single points in our DFT code, with a search for lower electronic states (96 atoms): 183 s on 8 vCPUs (AMD EPYC 9755).", "the phases, bands and saddle relaxed again in PBEsol, in our DFT code, with steps from PET-MAD (96 atoms): 343 s on 8 vCPUs (AMD EPYC 9755).", "PBEsol single points in our DFT code, with a search for lower electronic states (96 atoms): 234 s on 8 vCPUs (AMD EPYC 9755).", "the phases, bands and saddle relaxed again in LDA, in our DFT code, with steps from PET-MAD (96 atoms): 470 s on 8 vCPUs (AMD EPYC 9755).", "LDA single points in our DFT code, with a search for lower electronic states (96 atoms): 146 s on 8 vCPUs (AMD EPYC 9755).", "HSE06 single points in our DFT code, with a search for lower electronic states (96 atoms): 42 s on one H100.", "r²SCAN+rVV10 single points in our DFT code, with a search for lower electronic states and Berry phases (96 atoms): 240 s on 8 vCPUs (AMD EPYC 9755).", "r²SCAN single points in our DFT code, with a search for lower electronic states and Berry phases (96 atoms): 220 s on 8 vCPUs (AMD EPYC 9755).", "PBEsol single points in our DFT code, with a search for lower electronic states and Berry phases (96 atoms): 197 s on 8 vCPUs (AMD EPYC 9755).", "LDA single points in our DFT code, with a search for lower electronic states and Berry phases (96 atoms): 193 s on 8 vCPUs (AMD EPYC 9755)."]}